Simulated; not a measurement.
{"title": "Selective deposition: a molecule's loss from a full layer of Hacac [acetylacetone (enol)] on wurtzite CoO(0001) with 5.7 bridging OH per nm² (a model of cobalt's native oxide), by heat", "notation": "A star marks what is bound to the surface. Where an atom or a bond is called the face's, it may be the layer's.", "scope": "Only a few sorts of loss were searched, and “the by-product” is whatever leaves the layer. The molecule's going back as it came isn't among them. A step that takes a proton of the face's was tried only for a molecule with one nearby. No other isomer of what leaves was searched.", "series": [{"series": "Selective deposition: a molecule's loss from a layer of Hacac [acetylacetone (enol)] on each surface, by heat", "what_changes": "the surface"}, {"series": "Selective deposition: a molecule's loss from a layer of each inhibitor on wurtzite CoO(0001) with 5.7 bridging OH per nm² (a model of cobalt's native oxide), by heat", "what_changes": "the inhibitor"}], "method": {"slab": "The slab was cut from the bulk crystal, with 3 bilayers, an OH across each pair of top Co, and H on half of its back's O, so that every Co is Co(II) with four bonds. The whole slab was relaxed, and its lowest bilayer then held. An anneal with a learned potential moved half of the OH to other pairs, which r²SCAN+rVV10 found lower. Its moments are opposed, in the lowest collinear order that a search found, and its lattice is kept hexagonal. It carries a layer of C₅H₇O₂ from Hacac, held by O–Co bonds, in place of some of the face's OH (Hacac + OH* → C₅H₇O₂* + H₂O), with 4 in the cell, or 2.8 per nm². Learned potentials proposed that packing, and it's full by our own criterion. For each sort of loss up to three molecules were tried, from the half that the potential finds better held (or the nearest pairs, for a disulfide), and the easiest is given. A weaker one may go sooner, and the last ones later. For this record DFT relaxed all but the 40 held atoms of the slab's 168 (Co₄₈C₂₀H₄₀O₆₀), in a periodic cell of 12.74 by 12.74 Å at 120° (1.40 nm²) that is 27.5 Å high.", "dft": "Plane-wave PAW DFT in our DFT code, with a cutoff of 540 eV (around which the plane waves fade out), the Γ point alone, Gaussian smearing of 0.01 eV and a dipole correction. Each gas is one molecule in a box, at the same cutoff. Structures were converged on r²SCAN+rVV10's own forces, to 0.03 eV/Å unless a doubt says otherwise, by our optimiser, in which a learned potential only chooses the next point. Each energy is then a single point with a search for lower electronic states, magnetic ones included. That search keeps the slab's magnetic order. The values in HSE06-D3(BJ), optB88-vdW and rev-vdW-DF2 are such single points on r²SCAN+rVV10's structures, and not those methods' own minima or saddles. ωB97M-V was run only where r²SCAN+rVV10 gives the slab a gap of over 1.2 eV in all the states concerned.", "search_for_reactions": "The sorts of reaction were chosen by rule, from the molecule's groups and the face's sites. Each was searched with the potential PET-MAD (PET-MAD-S 1.6, learned from r²SCAN without spin), with D3(BJ) added, from many conformers at a few sites of each kind, by climbing from half-made bonds and by driving them. DFT followed the likeliest paths of the likeliest sorts, going by their tops and by how firmly their products are held. A product is its own path's, and a lower one may lie at another site. A saddle has a negative curvature in DFT, and was followed down on both sides. No barrier was searched for between the layer and a path's own start. A lower path, or another reaction altogether, may exist.", "states": "All of these are r²SCAN+rVV10's, unless a key names another method. An atom's number is its place in the cell, and a bonded neighbour is any atom within about 1.3 times the sum of the covalent radii, which at a saddle can be a mere contact. Energies count from the surface before the step, with any arriving gas far away. An imaginary wavenumber is from DFT's curvature along a direction that the optimiser's model gave, so its size is a lower limit. Atoms' moments are Hirshfeld's. A slab's gap and edges are those of the whole thin slab at its k-points, surface states and underside included, so they aren't the material's own. Where a molecule has no bound empty level, its LUMO is a state of its box. The dipole is the whole cell's, and is positive where its positive end is on top. Lists of vibrations hold the other atoms still, and so can give a smaller imaginary one. Positions are those of the molecule and the atoms that hold it, with the vacuum along +z."}, "known_errors": ["This method's transition states missed our check against measurements: r²SCAN+rVV10 put 18 of 19, mostly of small molecules on silicon and metals, lower against the gas than experiments do, and was off by 0.38 eV on average (76% of their mean size, or 3.7 decades in a rate at 250 °C), and rev-vdW-DF2 by 0.30 eV (59%). A second check judged r²SCAN+rVV10's mean errors by pass marks that we fixed beforehand. Its measurements are mostly of small molecules, and its desorptions mostly of weakly bound ones, near 200 K. The 55 free-energy barriers to desorption from metals were 22% off, mostly too high, which passes, but is no better than guessing one value for all (rev-vdW-DF2 was 30% off, mostly too low, and misses). Without Au and Ag r²SCAN+rVV10's error is 32%, which would miss. The 31 on bare oxides and graphite were 18% off, which passes (rev-vdW-DF2 was 29% off, and misses). The 20 prefactors of desorption were 1.5 decades off, mostly too high, which only just passes, but is no better than guessing one value for all. The 16 free-energy barriers to a first reaction on metals were 26% off, mostly too low, which misses (rev-vdW-DF2 was 26% off, mostly too low, and misses). The 14 free-energy barriers to a layer's decomposition on metals were 51% off, mostly too high, which misses, and is no better than guessing one value for all (rev-vdW-DF2 was 50% off, and misses). The worst was four times too high, in a perfect layer that left its fragments no free site, and 3 more layers gave no value. The 10 chances that a precursor reacts at a collision were 4.2 decades off, too high in 8, which misses, and is no better than guessing one value for all (rev-vdW-DF2 was 4.0 decades off, too high in 8, and misses). About half of those references are our estimates from the dose that saturates a face, whereas the calculation is for its best site. The 12 chances that H₂ or CH₄ reacts at a collision with a metal were 1.6 decades off, too high in 12, which passes (rev-vdW-DF2 was 1.0 decades off, too high in 10, and passes). The 43 full layers' densities were 27% off, which misses. On metals the outcome was right for 42 of 43 molecules that react on heating, and 18 of 27 that leave whole, which misses. Another 5 of its slowest cases hadn't ended. No rate was checked for a precursor of Mo, Ru or Hf, on a native oxide, or for any precursor on a layer.", "Four cases with cobalt's spin, three of them on its oxide, were repeated in VASP as r²SCAN+rVV10 single points. Of their 14 energies, 12 agree within 0.03 eV (by 1% of their mean size, on average). The other two are 0.4 and 1.1 eV higher in VASP (32% and 24%), which kept another spin in the first, and probably another electronic state in the second. Two repeats on the metal didn't finish.", "Outside the rates, energies are electronic ones, extrapolated to no smearing, with no zero-point, thermal or entropy terms and no spin–orbit coupling. They hold for this slab and coverage, and the slab's size wasn't varied for this case.", "The layer is one small, perfect patch, and its neighbours' rearranging adds noise to every energy. A molecule beside a gap, a step or an earlier loss may go much sooner. One that has made further bonds to the face or to its neighbours, which this layer leaves out, may go much later.", "These are calculated steps on ideal slabs, and no forecast of whether or where a film grows, even where the methods agree. A rule that we built on such steps called 22 of 50 published cases of selective deposition rightly (44%), where always saying “no selectivity” gets 25.", "On the cobalt oxide, rev-vdW-DF2 and optB88-vdW nearly close the slab's gap (to 0.1 and 0.2 eV, against 0.9 in r²SCAN+rVV10 and 2.6 in HSE06-D3(BJ)), so their values there deserve less trust. For two layers' loss by heat they put the products 0.4 to 1.1 eV (18 to 36%) below r²SCAN+rVV10's, where HSE06-D3(BJ) put them 0.3 eV above."], "doubts": ["A real native oxide is disordered, has the metal beneath it, and is closer to Co(OH)₂ and rock-salt CoO, whose Co has six bonds. Wurtzite stands in for those because a rock-salt slab had several orbital states within about 0.1 eV, between which repeated runs differed. No Hubbard U is applied to Co."], "reactions": [{"sort": "leaving with a proton of the face's", "equation": "C₅H₇O₂* + H* → Hacac", "reacting_bonds": {"where_the_path's_search_began": "with the proton of an OH bonded to three Co, for the first molecule that was tried", "bonds_to_form": ["H112–O133"], "bonds_to_break": ["O111–H112"], "bonds_free_to_break_or_stay": ["O129–Co90", "O133–Co90", "O133–Co94"]}, "outcome": "One saddle was found on the path.", "values": [{"quantity": "energy of the highest saddle, from the surface before it", "eV": {"r²SCAN+rVV10": 1.91, "HSE06-D3(BJ)": 2.14, "optB88-vdW": 1.49, "rev-vdW-DF2": 1.35}, "agreement": "The slab's 4 methods with dispersion agree on the sign, and span 0.79 eV, or 41% of r²SCAN+rVV10's value."}, {"quantity": "reaction energy with all the products on the surface, from the surface before it", "eV": {"r²SCAN+rVV10": 1.57, "HSE06-D3(BJ)": 1.91, "optB88-vdW": 1.06, "rev-vdW-DF2": 0.92}, "agreement": "The slab's 4 methods with dispersion agree on the sign, and span 0.99 eV, or 63% of r²SCAN+rVV10's value."}, {"quantity": "reaction energy with the by-product in the gas, from the surface before it", "eV": {"r²SCAN+rVV10": 2.94, "HSE06-D3(BJ)": 3.19, "optB88-vdW": 2.35, "rev-vdW-DF2": 1.87}, "agreement": "The slab's 4 methods with dispersion agree on the sign, and span 1.32 eV, or 45% of r²SCAN+rVV10's value."}, {"quantity": "desorption energy of the by-product, which includes the surface's relaxation afterwards, with no barrier searched for", "eV": {"r²SCAN+rVV10": 1.37, "HSE06-D3(BJ)": 1.28, "optB88-vdW": 1.28, "rev-vdW-DF2": 0.95}, "agreement": "The slab's 4 methods with dispersion agree on the sign, and span 0.42 eV, or 31% of r²SCAN+rVV10's value."}], "states": [{"state": "the path's start", "is": "a minimum", "energy_eV": -0.02, "lengths_Å": {"H112–O133": 3.33, "O111–H112": 0.96, "O129–Co90": 2.03, "O133–Co90": 2.21, "O133–Co94": 2.06}}, {"state": "the saddle", "is": "a saddle", "energy_eV": 1.91, "lengths_Å": {"H112–O133": 0.99, "O111–H112": 2.15, "O129–Co90": 1.98, "O133–Co90": 4.17, "O133–Co94": 3.97}, "angles_deg": {"O111–H112–O133": 151, "Co90–O133–H112": 40, "Co94–O133–H112": 69}, "imaginary_wavenumber_per_cm": 106, "bonded_neighbours_Å": {"Co90": "O75 1.90, O70 1.91, O74 1.94, O129 1.98", "Co94": "O78 1.90, O79 1.91, O74 1.93", "O111": "Co95 1.93, Co91 1.98, Co96 2.01", "H112": "O133 0.99", "O129": "C128 1.26, Co90 1.98", "O133": "H112 0.99, C131 1.32"}, "bader_charges_e": {"Co90": 1.33, "Co94": 1.2, "O111": -1.22, "H112": 0.61, "O129": -1.25, "O133": -1.18}, "moments_muB": {"cell": 0.0, "Co88": 2.61, "Co93": 2.59, "Co85": -2.59, "Co96": -2.58}, "gap_eV": {"r²SCAN+rVV10": 0.77, "HSE06-D3(BJ)": 1.97}, "dipole_e_Å": 0.38}, {"state": "the path's end", "is": "a minimum", "energy_eV": 1.57, "lengths_Å": {"H112–O133": 1.0, "O111–H112": 3.82, "O129–Co90": 2.01, "O133–Co90": 4.21, "O133–Co94": 3.27}, "bonded_neighbours_Å": {"Co90": "O75 1.89, O70 1.91, O74 1.93, O129 2.01", "Co94": "O78 1.88, O79 1.89, O74 1.93", "O111": "Co95 1.91, Co91 1.95, Co96 1.98", "H112": "O133 1.00", "O129": "C128 1.28, Co90 2.01", "O133": "H112 1.00, C131 1.32"}, "bader_charges_e": {"Co90": 1.3, "Co94": 1.17, "O111": -1.2, "H112": 0.63, "O129": -1.24, "O133": -1.19}, "moments_muB": {"cell": 0.0, "Co88": 2.61, "Co85": -2.59, "Co93": 2.59, "Co81": 2.58}, "gap_eV": {"r²SCAN+rVV10": 0.67, "HSE06-D3(BJ)": 1.78}, "dipole_e_Å": 0.4}, {"state": "the surface after the step", "is": "a minimum", "bonded_neighbours_Å": {"Co90": "O70 1.83, O75 1.85, O74 1.88", "Co94": "O79 1.87, O78 1.88, O74 1.94", "O111": "Co95 1.89, Co91 1.93, Co96 1.98"}, "bader_charges_e": {"Co90": 1.14, "Co94": 1.16, "O111": -1.2}, "moments_muB": {"cell": 0.0, "Co88": 2.61, "Co93": 2.59, "Co96": -2.58, "Co85": -2.58}, "gap_eV": {"r²SCAN+rVV10": 0.79, "HSE06-D3(BJ)": 2.43}, "band_edges_from_the_vacuum_eV": {"r²SCAN+rVV10": {"highest_filled": -3.22, "lowest_empty": -2.43}, "HSE06-D3(BJ)": {"highest_filled": -4.13, "lowest_empty": -1.7}}, "dipole_e_Å": 0.02}, {"state": "the leaving gas", "is": "a molecule of C₅H₈O₂", "lengths_Å": {"H112–O133": 1.03}, "bonded_neighbours_Å": {"H112": "O133 1.03", "O129": "C128 1.25", "O133": "H112 1.03, C131 1.31"}, "bader_charges_e": {"H112": 0.64, "O129": -1.2, "O133": -1.2}, "homo_lumo_gap_eV": {"r²SCAN+rVV10": 4.08, "HSE06-D3(BJ)": 4.96}}], "vibrations_at_its_top": {"method": "r²SCAN+rVV10, harmonic, with imaginary wavenumbers written as negative", "moving_atoms": "C5H8O3", "zero_point_energy_less_the_reactants_eV": 0.01, "wavenumbers_per_cm": [3292, 3184, 3140, 3118, 3083, 3050, 3024, 2954, 1630, 1543, 1480, 1464, 1458, 1442, 1425, 1398, 1378, 1358, 1227, 1183, 1046, 1029, 1020, 1007, 943, 933, 769, 647, 638, 593, 520, 486, 440, 430, 375, 369, 353, 239, 223, 183, 163, 135, 127, 116, 84, 69, 39, -112]}, "positions_Å": {"the saddle": "O70 3.21 3.58 12.29; O74 6.27 3.66 12.26; O75 4.79 6.30 12.00; O78 9.51 3.71 12.28; O79 7.85 6.55 12.39; Co90 4.70 4.62 12.89; Co91 3.38 7.43 12.83; Co94 7.89 4.65 12.59; Co95 6.17 7.51 12.74; Co96 4.70 9.94 13.01; O111 4.82 8.17 13.96; H112 6.19 6.90 15.03; C127 2.59 5.81 15.74; C128 4.08 5.77 15.73; O129 4.70 5.30 14.74; C130 4.79 6.23 16.89; C131 6.12 6.54 16.89; C132 6.94 6.70 18.12; O133 6.81 6.75 15.78; H134 2.28 6.63 15.08; H135 2.18 6.01 16.74; H136 2.17 4.89 15.33; H137 4.25 6.28 17.83; H138 7.76 5.98 18.08; H139 7.39 7.69 18.16; H140 6.35 6.52 19.02", "the surface after the step": "O70 3.13 3.55 12.28; O74 6.43 3.68 12.19; O75 4.83 6.24 12.12; O78 9.53 3.68 12.29; O79 7.85 6.61 12.42; Co90 4.73 4.43 12.47; Co91 3.35 7.41 12.88; Co94 8.00 4.74 12.55; Co95 6.16 7.51 12.93; Co96 4.65 9.94 13.00; O111 4.74 8.22 13.96"}}], "rates": {"about": "Rates are by transition-state theory, from each named method's energies on r²SCAN+rVV10's structures, with a value for each temperature. The spread is the range of the methods' logarithms. rev-vdW-DF2 and optB88-vdW are close kin, so their agreement shows little. Gases are ideal, with their translation, rigid rotation, symmetry number and spin. Calculated vibrations are r²SCAN+rVV10's harmonic ones, of the whole molecule and of the surface's light atoms that it engages. A small imaginary one counts as real, and any under 50 cm⁻¹ is raised to that. Every site is taken to cover 0.2 nm², to match the calculated one, to ignore its neighbours and to trap each molecule that strikes it while it's empty. Desorption follows from that by detailed balance. “At once” marks a constant over kT/h, about 10¹³ s⁻¹, where this theory fails and no spread is given. A reaction's rate is how fast an unreacted site is converted for good, if that were its only reaction. A layer's group that leaves as a molecule counts as lost only once it's in the gas. Tunnelling, other conformers and a weakly bound molecule's free gliding are left out, so the spread isn't the whole error. These are single steps on an ideal face, and not rates of growth.", "celsius": [150, 250, 350, 450], "reactions": [{"equation": "C₅H₇O₂* + H* → Hacac", "vibrations": "calculated", "over_its_transition_state": {"log10_prefactor_per_second_at_250_C": 12.8, "arrhenius_activation_energy_eV_at_250_C": {"r²SCAN+rVV10": 1.91, "rev-vdW-DF2": 1.36, "optB88-vdW": 1.5, "HSE06-D3(BJ)": 2.15}, "log10_rate_constant_per_second": {"r²SCAN+rVV10": [-9.9, -5.6, -2.6, -0.5], "rev-vdW-DF2": [-3.4, -0.3, 1.8, 3.4], "optB88-vdW": [-5.0, -1.6, 0.7, 2.4], "HSE06-D3(BJ)": [-12.7, -7.8, -4.5, -2.1], "spread": [9.3, 7.5, 6.3, 5.5]}}, "log10_reverse_rate_constant_per_second": {"r²SCAN+rVV10": [8.9, 9.6, 10.2, 10.5], "rev-vdW-DF2": [7.7, 8.7, 9.3, 9.8], "optB88-vdW": [7.8, 8.8, 9.4, 9.9], "HSE06-D3(BJ)": [10.1, 10.7, 11.0, 11.3], "spread": [2.4, 2.0, 1.7, 1.5]}, "desorption_of_its_by_product": {"log10_prefactor_per_second_at_250_C": 18.3, "arrhenius_activation_energy_eV_at_250_C": {"r²SCAN+rVV10": 1.26, "rev-vdW-DF2": 0.85, "optB88-vdW": 1.18, "HSE06-D3(BJ)": 1.18}, "log10_rate_constant_per_second": {"r²SCAN+rVV10": [3.2, 6.1, 8.0, 9.4], "rev-vdW-DF2": [8.2, 10.1, 11.4, 12.3], "optB88-vdW": [4.2, 6.9, 8.7, 10.0], "HSE06-D3(BJ)": [4.2, 6.9, 8.7, 10.0], "spread": [5.0, 4.0, 3.4, 2.9]}}, "log10_rate_per_site_per_second": {"r²SCAN+rVV10": [-15.6, -9.1, -4.7, -1.6], "rev-vdW-DF2": [-3.5, -0.3, 1.8, 3.4], "optB88-vdW": [-8.6, -3.4, 0.0, 2.2], "HSE06-D3(BJ)": [-18.7, -11.6, -6.8, -3.4], "spread": [15.2, 11.3, 8.6, 6.8]}}]}, "run_times": ["r²SCAN+rVV10 relaxation in our DFT code, with the learned potential PET-MAD, given Zn for Co, choosing the steps, 3 runs (153 to 168 atoms): 60 to 80 s each on one H200.", "r²SCAN+rVV10 single point in our DFT code, with a search for lower electronic states, 6 runs (153 to 168 atoms): 465 to 682 s each on 16 vCPUs (AMD EPYC).", "search for the step's paths with the learned potential PET-MAD and D3(BJ) (168 atoms): 3,145 s on 32 vCPUs (Intel Xeon).", "r²SCAN+rVV10 search for saddles and their ends in our DFT code, with the learned potential PET-MAD, given Zn for Co, choosing the steps, 2 runs (168 atoms): 242 to 419 s each on one H200.", "r²SCAN+rVV10 relaxation of a molecule in our DFT code, with the learned potential PET-MAD choosing the steps (15 atoms): 30 s on 8 vCPUs (AMD EPYC).", "r²SCAN+rVV10 single point of a molecule in our DFT code, with a search for lower electronic states (15 atoms): 77 s on 8 vCPUs (Intel Xeon).", "rev-vdW-DF2 single point of a molecule in our DFT code, with a search for lower electronic states (15 atoms): 60 s on 8 vCPUs (Intel Xeon).", "optB88-vdW single point of a molecule in our DFT code, with a search for lower electronic states (15 atoms): 66 s on 8 vCPUs (Intel Xeon).", "HSE06-D3(BJ) single point of a molecule in our DFT code, with a search for lower electronic states (15 atoms): 89 s on 8 vCPUs (Intel Xeon).", "rev-vdW-DF2 single point in our DFT code, with a search for lower electronic states (168 atoms): 339 s on 16 vCPUs (AMD EPYC).", "optB88-vdW single point in our DFT code, with a search for lower electronic states (168 atoms): 253 s on 16 vCPUs (AMD EPYC).", "HSE06-D3(BJ) single point in our DFT code, with a search for lower electronic states (168 atoms): 61 s on one H200.", "rev-vdW-DF2 single points on 3 structures in our DFT code, with a search for lower electronic states (168 atoms): 781 s on 16 vCPUs (AMD EPYC).", "optB88-vdW single points on 3 structures in our DFT code, with a search for lower electronic states (168 atoms): 1,642 s on 16 vCPUs (Intel Xeon).", "HSE06-D3(BJ) single points on 3 structures in our DFT code, with a search for lower electronic states (168 atoms): 172 s on one H200.", "r²SCAN+rVV10 force constants by finite differences in our DFT code, 7 runs (153 to 168 atoms): 750 to 3,744 s each on 16 vCPUs (AMD EPYC, Intel Xeon).", "r²SCAN+rVV10 force constants by finite differences in our DFT code (15 atoms): 1,038 s on 8 vCPUs (Intel Xeon)."]}